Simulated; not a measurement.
{"formula": "Na3PdIn3O8", "space_group": "R-3m", "property": "Bader charges", "method": {"name": "r²SCAN, with Bader's analysis of the density", "program": "our DFT code", "known_error": "In our tests on over 100 crystals, our DFT code's and VASP's mean charges of an element differed by 0.01 e in the median, and by about 0.3 e at most, in perchlorates, where our DFT code's match a calculation with all the electrons."}, "notes": ["Sites are numbered by element in the order of the structure's list, and are given only where an element's atoms differ by 0.05 e or more.", "A Bader charge is not an oxidation state: in a salt it's usually smaller, and in an alloy it also counts how the atoms share the space.", "Our own script averages the atoms' charges, and gives any maximum of the density on a bond between two like atoms of a non-metal or metalloid to those atoms.", "The remaining notes are on the crystal's structure and ground state.", "The gap of an oxide of Zn, Cd, In or tetravalent Sn in r²SCAN is often half the real one."], "structure": {"cell": {"a": 6.4, "c": 16.287}, "sites": [["Na", "9d", 0.5, 0, 0.5], ["Pd", "3a", 0, 0, 0], ["In", "9e", 0.5, 0, 0], ["O", "6c", 0, 0, 0.2624], ["O", "18h", 0.1547, 0.8453, 0.0668]], "relaxed_in": "r²SCAN", "starting_structure": "a calculated one from the Alexandria database"}, "values": {"mean_charges_e": {"Na": 0.87, "Pd": 1.42, "In": 1.89, "O": -1.21}, "charges_of_unlike_sites_e": {"O1": -1.36, "O2": -1.17}, "mean_basin_volumes_Å3": {"Na": 8.1, "Pd": 11.2, "In": 12.1, "O": 14.9}}, "ground_state": {"method": "r²SCAN", "program": "our DFT code", "energy_above_hull_meV_per_atom": 0, "magnetic_order": "none"}, "run_times": {"this_property": ["Our DFT code, r²SCAN single point with Bader charges (15 atoms, 6×6×6 k-mesh): 24 s on 4 vCPUs (Intel Xeon)."]}}